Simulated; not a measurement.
{"formula": "C4H10Cl2FeN2", "space_group": "C2/c", "property": "band gap and magnetic moments under pressure", "method": {"name": "r²SCAN+rVV10, from cells of slightly less and more volume with the shape and atoms relaxed, at 0 K", "program": "dft", "known_error": "In our tests of r²SCAN on nine mostly stiff crystals without moments, the gap's dE/d ln V was on average 1.0 eV from the measured one and its dE/dP 7 meV per GPa, though a soft crystal's error per GPa can be many times that, and those tests say nothing of a magnet's slopes."}, "notes": ["The remaining notes are on the crystal's structure and ground state.", "Without a U, the gap in r²SCAN+rVV10 of a compound with moments on an open d shell can be several times too narrow.", "r²SCAN+rVV10 can choose the wrong magnetic order, or give one to a crystal that really has none."], "caution": "Some of these results are doubtful; see the notes after them.", "values": {"gap_slope_with_pressure_meV_per_GPa": -25.7, "gap_slope_with_log_volume_eV": 0.52, "least_direct_gap_slope_with_log_volume_eV": 0.53, "log_moment_slope_with_log_volume": 0.0, "hydrostatic_bulk_modulus_GPa": 20.3}, "structure": {"cell": {"a": 9.336, "b": 12.829, "c": 6.363, "beta": 91.49}, "sites": [["N", "8f", 0.1484, 0.1703, 0.4277], ["H", "8f", -0.0072, 0.2768, 0.5236], ["H", "8f", 0.1078, 0.3226, 0.326], ["H", "8f", 0.145, 0.1307, 0.5675], ["H", "8f", 0.168, 0.41, 0.6646], ["H", "8f", 0.1969, 0.2874, 0.7862], ["Fe", "4e", 0, 0.072, 0.25], ["C", "8f", 0.1035, 0.2783, 0.4724], ["C", "8f", 0.2008, 0.3296, 0.6375], ["Cl", "8f", 0.1475, 0.0721, 0.9266]], "relaxed_in": "r²SCAN+rVV10", "starting_structure": "a measured one from the Crystallography Open Database"}, "ground_state": {"method": "r²SCAN+rVV10", "program": "dft", "energy_above_hull_meV_per_atom": 138, "band_gap_eV": 0.97, "magnetic_order": "ferromagnetic", "kind_of_order_is_decided_in_this_method": false}, "notes_on_the_results": {"notes": ["With 2% less and more volume (steps of 0.02 in ln V), and the shape and atoms relaxed, in the same magnetic order, the pressure changes by +0.43 and −0.38 GPa, which is a bulk modulus of 20.3 GPa. Each 1% of volume changes a by 0.61%, b by 0.23% and c by 0.17%, and the angles too.", "The r²SCAN+rVV10 gap changes by −11 meV when squeezed and by +10 meV when stretched, so dE/d ln V is 0.52 eV and dE/dP is −25.7 meV per GPa.", "The least direct gap changes by −11 meV when squeezed and by +10 meV when stretched, so its dE/d ln V is 0.53 eV and its dE/dP is −26.4 meV per GPa.", "The integral of the spin density's size, which is 0.21 μB per atom, changes by +0.01% when squeezed and by −0.01% when stretched, so d ln m/d ln V is 0.00. The net moment doesn't change.", "A slope of under 1 eV in the volume is within the method's error, so even its sign is unsure.", "The remaining notes are on the crystal's structure and ground state.", "The magnetic order is undecided, since an order that lay near or below parallel spins in rougher runs has no final run on this structure."]}, "run_times": {"this_property": ["r²SCAN+rVV10 relaxation in a fixed cell, 11 runs (76 atoms, 60 k-points, spin-polarised): from 2.4 min (2 steps) to 6.7 min (5 steps) on 16 vCPUs (AMD EPYC), summing to 47 min.", "r²SCAN+rVV10 single point, 3 runs (38 atoms, 96 k-points, spin-polarised): 37 to 55 s each on 16 vCPUs (AMD EPYC), summing to 2.4 min.", "r²SCAN+rVV10 single point with band energies, 3 runs (38 atoms, 96 k-points, spin-polarised): from 47 s (bands at 53 k-points) to 77 s (bands at 77 k-points) on 16 vCPUs (AMD EPYC), summing to 2.9 min.", "Together these used 14 vCPU-hours."]}}